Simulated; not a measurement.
{"film": "amorphous In–Ga–Zn oxide (In:Ga:Zn = 1:4:1)", "defect": "an oxygen vacancy", "method": "Plane-wave PAW DFT in VASP 6.6.1, with the potentials In_d, Ga_d_GW, Zn, O and H, at 450 eV, in a periodic amorphous cell of about 72 metal atoms, made self-consistent at the one k-point (¼, ¼, ¼). Each run begins with a rough one in PBEsol, which in a charged cell gives a BRMIX warning, as it starts from neutral atoms. Every run is a single point at a structure that r²SCAN relaxed in our DFT code, in a cell that a learned potential had quenched. A defect's structure is a minimum from a search about one site. It needn't be the lowest there, nor its charge the stable one. The cell has one defect for about 100 O, and a uniform background cancels any charge. Its O are matched to the perfect film's by the least movement, which also names any vacant site, and a distance from the defect is from the nearest of that site and its H. The O K edge is the absorption of X-rays by one O's 1s electron, in the dipole approximation, as the mean of three polarisations. The cell is made self-consistent, without spin, with a whole 1s electron or half of one taken from that O and from the cell, in the meta-GGA r²SCAN or LAK. With that density held, the empty levels are found at four special k-points. A line's energy is its level, plus the cost in total energy of the whole hole in the same functional, plus one constant for each method, which puts crystalline ZnO's highest peak at 537.6 eV, the median of seven published spectra, which span 1.1 eV. Lines are Gaussians, 1 eV wide at half height, and there are no vibrations or excitations of a second electron. Everything is for 528 to 548 eV. The edge is where the cross-section first reaches 0.25 Mb, the mean energy is weighted by it, and a peak is a maximum that stands out by 3% of the highest. An initial-state shift is the depth of r²SCAN's 1s level with no hole, less the mean in the perfect cell. For that, the levels of the half of the atoms that lie furthest from the defect are aligned with the perfect cell's. The O is the hydroxyl's, or at a vacancy the one within 4 Å whose level the vacancy changes most, up or down. It's compared with the O at the same site of the perfect film. A film's spectrum would be the mean over all its O. The initial-state shifts aren't corrected for the charged defect's periodic images or background. In, Ga and Zn count as bonded to O within 2.65, 2.35 and 2.5 Å, and to H within 2.45, 2.2 and 2.25, and H to O within 1.3.", "film's_making": "The film is modelled by 8 cubic, periodic and stoichiometric cells of 174 atoms, with no surface and no hydrogen of their own. A learned potential cooled each from a melt, at 10 K/ps from 1,900 to 700 K, at no pressure. r²SCAN relaxed the cells to zero pressure, though a cube keeps a shear stress of about 1 GPa, and aged them: it put a vacancy (neutral, and +2) or a proton at each O, or a hydride beside each metal atom, relaxed, undid that and relaxed again, and kept any form that was over 0.04 eV lower with no O–O or metal–metal bond. A wider search can still find lower ones. A sputtered or ALD film isn't made so, and its structure may differ.", "known_errors": "At three sites in r²SCAN with a whole hole, a 3×3×3 mesh in place of the four k-points changed the cross-section by 1% on average, and moved the edge and peaks by at most 0.1 eV, though a faint peak can come or go. No larger cell was tried, and no second code has repeated a spectrum.", "lab_check": "Six measured peaks of crystalline β-Ga₂O₃, In₂O₃ and Mg(OH)₂ were compared with our nearest ones. On the scale that we had fixed beforehand, from the highest peaks of ZnO and MgO, r²SCAN's with a whole hole were 1.0 eV off on average, or 30% of the peaks' spacing, which misses our bar of 15%. That matched different peaks of MgO, so after seeing the spectra we set the scale here on ZnO alone. On it the miss is 0.5 eV (15%) with a whole hole in either functional, which is no fresh test. Half a hole does as well on the oxides, but gives no separate first peak in the hydroxide. The heights weren't checked, and we found no measured spectrum of a film like these or of a defect.", "series": "O K edges: oxygen vacancies in amorphous In–Ga–Zn oxide (In:Ga:Zn = 1:4:1)", "cell": {"name": "cell 4, site 159", "atoms_with_no_defect": "In12 Ga48 Zn12 O102", "side_Å": 12.87, "film's_density_g/cm³": 5.53}, "charge": "+2", "metals_about_the_vacant_site_in_the_perfect_film": "In3Ga", "atoms_within_4_Å_of_the_defect_or_described_below,_by_their_numbers_in_this_cell,_xyz_in_Å": "the vacant site: 0.00 0.00 0.00; O 152: 0.14 -2.00 -1.14; O 119: -0.73 1.92 1.09; O 136: 2.23 0.52 -0.56; In 4: -0.72 -2.00 1.06; O 162: -2.26 -0.91 0.26; In 1: -2.21 1.07 -0.17; In 9: 1.26 2.09 0.51; Ga 43: 1.53 -0.98 -1.72; O 95: -0.12 -0.62 2.70; O 147: 0.94 2.63 -1.52; Ga 22: 1.75 -0.75 2.58; O 81: -1.97 1.16 -2.27; O 155: 1.22 0.44 -3.02; O 101: 1.76 1.26 2.57; O 161: 1.32 -2.68 1.56; In 3: -0.45 1.52 3.15; Ga 12: -0.54 1.02 -3.37; O 126: 3.25 -0.86 1.58; O 141: 3.08 -1.83 -1.04; Ga 23: 2.58 1.66 -2.23", "about_this_form": ["The film doesn't go back once this defect is undone, so its changes include a lasting rearrangement."], "O": "atom 119", "is": "the most changed O within 4 Å", "neighbours_(and_how_many_O_each_metal_has)": "In at 2.08 Å (5 O), In at 2.12 Å (5 O), In at 2.12 Å (6 O)", "from_the_defect_Å": 2.32, "in_the_perfect_film": "Ga at 1.91 Å (4 O), In at 2.15 Å (6 O), In at 2.18 Å (6 O), In at 2.41 Å (6 O)", "moved_from_there_Å": 0.41, "initial-state_shift_in_r²SCAN_eV": 0.24, "of_which_the_change_from_the_perfect_film_eV": -0.51, "absorption_in_the_perfect_film": {"cross-section_in_Mb_at_every_0.5_eV_from_528_eV": {"r²SCAN, whole hole": "0.00 0.00 0.00 0.00 0.00 0.00 0.00 0.02 0.10 0.39 0.92 1.32 1.36 1.01 0.62 0.47 0.51 0.60 0.70 0.76 0.88 1.04 0.93 0.70 0.53 0.47 0.47 0.44 0.39 0.36 0.33 0.32 0.31 0.31 0.32 0.31 0.30 0.29 0.29 0.30 0.32", "r²SCAN, half a hole": "0.00 0.00 0.00 0.00 0.00 0.00 0.01 0.05 0.16 0.43 0.85 1.23 1.39 1.13 0.74 0.59 0.59 0.62 0.67 0.79 1.02 1.25 1.23 0.98 0.76 0.72 0.68 0.57 0.50 0.46 0.43 0.39 0.37 0.38 0.37 0.36 0.34 0.32 0.32 0.33 0.32", "LAK, whole hole": "0.00 0.00 0.00 0.00 0.00 0.00 0.01 0.03 0.12 0.46 0.99 1.31 1.31 0.95 0.59 0.46 0.48 0.57 0.68 0.73 0.83 0.97 0.87 0.67 0.52 0.46 0.46 0.44 0.40 0.36 0.32 0.32 0.31 0.31 0.32 0.31 0.29 0.30 0.29 0.30 0.32"}, "peaks_in_eV_(and_Mb)": {"r²SCAN, whole hole": "533.8 (1.39), 538.5 (1.05)", "r²SCAN, half a hole": "533.9 (1.39), 538.7 (1.28)", "LAK, whole hole": "533.7 (1.36), 538.5 (0.97)"}, "edge_eV": {"r²SCAN, whole hole": 532.32, "r²SCAN, half a hole": 532.22, "LAK, whole hole": 532.25}, "mean_energy_eV": {"r²SCAN, whole hole": 538.34, "r²SCAN, half a hole": 538.58, "LAK, whole hole": 538.33}}, "absorption_with_the_defect": {"cross-section_in_Mb_at_every_0.5_eV_from_528_eV": {"r²SCAN, whole hole": "0.00 0.00 0.00 0.00 0.00 0.02 0.06 0.18 0.60 1.25 1.38 1.07 0.72 0.57 0.53 0.54 0.54 0.52 0.53 0.58 0.67 0.71 0.72 0.68 0.57 0.46 0.39 0.37 0.35 0.32 0.30 0.32 0.31 0.29 0.30 0.32 0.29 0.29 0.34 0.39 0.42", "r²SCAN, half a hole": "0.00 0.00 0.00 0.00 0.01 0.03 0.10 0.23 0.57 1.05 1.35 1.28 0.98 0.76 0.71 0.70 0.64 0.60 0.60 0.70 0.79 0.87 0.93 0.87 0.72 0.58 0.52 0.49 0.43 0.38 0.38 0.38 0.35 0.35 0.36 0.33 0.31 0.34 0.38 0.40 0.44", "LAK, whole hole": "0.00 0.00 0.00 0.00 0.00 0.03 0.07 0.21 0.71 1.32 1.34 1.02 0.69 0.56 0.51 0.51 0.50 0.50 0.51 0.57 0.66 0.68 0.67 0.63 0.54 0.44 0.38 0.37 0.36 0.32 0.29 0.31 0.31 0.29 0.31 0.32 0.29 0.29 0.35 0.38 0.40"}, "peaks_in_eV_(and_Mb)": {"r²SCAN, whole hole": "532.8 (1.41), 539.0 (0.72)", "r²SCAN, half a hole": "533.1 (1.37), 539.0 (0.93)", "LAK, whole hole": "532.7 (1.40), 538.3 (0.68)"}, "edge_eV": {"r²SCAN, whole hole": 531.63, "r²SCAN, half a hole": 531.55, "LAK, whole hole": 531.56}, "mean_energy_eV": {"r²SCAN, whole hole": 538.03, "r²SCAN, half a hole": 538.14, "LAK, whole hole": 537.99}}, "change_from_the_perfect_film_eV": {"edge": {"r²SCAN, whole hole": -0.69, "r²SCAN, half a hole": -0.67, "LAK, whole hole": -0.69}, "mean energy": {"r²SCAN, whole hole": -0.31, "r²SCAN, half a hole": -0.44, "LAK, whole hole": -0.34}}, "run_times": ["r²SCAN ground state, with core levels and field gradients, in VASP, 2 runs (173 to 174 atoms): 483 to 909 s each on 16 vCPUs (AMD EPYC, Intel Xeon).", "r²SCAN single point with a core hole, and its absorption at that density, in VASP, 2 runs (173 to 174 atoms): 1,876 to 2,241 s each on 16 vCPUs (Intel Xeon).", "r²SCAN single point with half a core hole, and its absorption at that density, in VASP, 2 runs (173 to 174 atoms): 2,336 to 2,360 s each on 16 vCPUs (AMD EPYC, Intel Xeon).", "LAK single point with a core hole, and its absorption at that density, in VASP, 2 runs (173 to 174 atoms): 1,877 to 1,902 s each on 16 vCPUs (AMD EPYC, Intel Xeon).", "LAK ground state, with core levels and field gradients, in VASP, 2 runs (173 to 174 atoms): 564 to 936 s each on 16 vCPUs (AMD EPYC, Intel Xeon)."]}